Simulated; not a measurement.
{"formula": "MgZnSnF6", "space_group": "P312", "property": "elastic stiffness", "method": {"name": "r²SCAN, from the stresses under strains of about 1% with the atoms relaxed, at 0 K", "program": "dft", "known_error": "In our tests of r²SCAN on semiconductors and insulators without moments, the bulk modulus was typically 6% from the measured one (167 crystals), and the shear modulus 4%, mostly too high (57)."}, "notes": ["The constants are the independent ones, in Voigt's notation, with x along a and y in the plane of a and b.", "The first three moduli are a polycrystal's, as Hill's means of Reuss's and Voigt's bounds, and they give the sound speeds and the Debye temperature. The hydrostatic bulk modulus is a single crystal's, in the limit of zero pressure. The minimum conductivity is Cahill's estimate of what vibrations alone would carry in the same solid fully disordered, at high temperature, and isn't the crystal's.", "An elastically stable crystal can still have unstable vibrations.", "The values leave out spin–orbit coupling.", "The remaining notes are on the crystal's structure and ground state.", "The gap of a halide in r²SCAN is typically 25 to 35% too narrow, by our tests."], "structure": {"cell": {"a": 5.294, "c": 5.104}, "sites": [["Mg", "1a", 0, 0, 0], ["Zn", "1c", "1/3", "2/3", 0], ["Sn", "1f", "2/3", "1/3", 0.5], ["F", "6l", 0.0284, 0.3273, 0.2137]], "relaxed_in": "r²SCAN", "starting_structure": "a calculated one from the Alexandria database"}, "values": {"bulk_modulus_GPa": 76.1, "shear_modulus_GPa": 25.0, "young_modulus_GPa": 67.7, "poisson_ratio": 0.35, "elastically_stable": true, "elastic_constants_GPa": {"C11": 123, "C12": 69.4, "C13": 60.5, "C33": 81.3, "C44": 32.5, "C15": -11.8}, "density_g_per_cm3": 4.32, "hydrostatic_bulk_modulus_GPa": 73.6, "bulk_modulus_bounds_GPa": [73.6, 78.6], "shear_modulus_bounds_GPa": [22.7, 27.4], "universal_anisotropy_index": 1.1, "bulk_over_shear_modulus": 3.04, "young_moduli_along_x_y_z_GPa": [62.1, 62.1, 43.2], "linear_compressibilities_along_x_y_z_per_TPa": [2.51, 2.51, 8.57], "longitudinal_sound_speed_km_per_s": 5.03, "transverse_sound_speed_km_per_s": 2.41, "mean_sound_speed_km_per_s": 2.71, "debye_temperature_K": 336, "minimum_lattice_thermal_conductivity_W_per_m_K": 0.95}, "ground_state": {"method": "r²SCAN", "program": "dft", "energy_above_hull_meV_per_atom": 58, "magnetic_order": "none"}, "run_times": {"this_property": ["r²SCAN relaxation in a fixed cell for the elastic constants, 4 runs (9 atoms, 150 k-points): from 10 s (5 steps) to 14 s (6 steps) on 16 vCPUs (AMD EPYC), summing to 47 s.", "r²SCAN relaxation in a fixed cell for the elastic constants (9 atoms, 150 k-points, 1 step): 9 s on 4 vCPUs (AMD EPYC).", "Together these used 13 vCPU-minutes."]}}